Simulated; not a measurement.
{"formula": "AgCu2Br6", "space_group": "C2/c", "property": "plasma frequency and Fermi velocity", "method": {"name": "r²SCAN+U+rVV10 (U = 3 eV on Cu)", "program": "The DFT code and BoltzTraP2 26.3.1", "known_error": "In our tests on 28 metals, its plasma frequencies missed the measured ones by 13% in the median and were mostly too high, most of all in the magnets Fe and FeSn, at 1.7 and 2.6 times the measured."}, "notes": ["BoltzTraP2 interpolated the bands from 944 irreducible k-points. The sums over the Fermi surface are at 300 K, without spin–orbit coupling. The plasma frequency is Drude's, unscreened. All electrons are taken to have one mean free path λ, which isn't calculated. Correlations that make electrons heavier are left out.", "These figures depend on the U, and this method can leave a real Mott insulator metallic.", "These are the figures of the magnetic order that is given, and can change much with that order.", "The remaining notes are on the crystal's structure and ground state.", "r²SCAN+U+rVV10 can choose the wrong magnetic order, or give one to a crystal that really has none."], "caution": "The crystal's structure or ground state is in some doubt; see the notes after the results.", "structure": {"cell": {"a": 12.259, "b": 10.731, "c": 7.199, "beta": 90.92}, "sites": [["Ag", "4e", 0, 0.1039, 0.25], ["Cu", "8f", 0.1797, 0.4382, 0.3096], ["Br", "8f", 0.1237, 0.0695, 0.6414], ["Br", "8f", 0.1245, 0.265, 0.1137], ["Br", "8f", 0.1308, 0.3923, 0.6177]], "relaxed_in": "r²SCAN+U+rVV10 (U = 3 eV on Cu)", "starting_structure": "a calculated one from the Alexandria database"}, "values": {"plasma_frequency_eV": 0.95, "rms_fermi_velocity_1e5_m_per_s": 1.37, "resistivity_times_mean_free_path_1e-16_ohm_m2": 81.6, "lowest_plasma_frequency_eV": 0.6, "highest_plasma_frequency_eV": 1.32, "resistivity_times_mean_free_path_along_best_axis_1e-16_ohm_m2": 47.1, "resistivity_times_mean_free_path_along_worst_axis_1e-16_ohm_m2": 160, "spin_polarisation_of_current_percent": -99}, "ground_state": {"method": "r²SCAN+U+rVV10", "program": "dft", "energy_above_hull_meV_per_atom": 97, "magnetic_order": "ferromagnetic", "kind_of_order_is_decided_in_this_method": false}, "notes_on_the_results": {"notes": ["The plasma frequency is 1.32 eV along b, 0.76 at 29° from c and 0.60 along [101], with a root mean square of 0.95.", "The resistivity times λ is 47.1 × 10⁻¹⁶ Ω m² along b, 108 at 24° from c and 160 at 6° from [101], with a harmonic mean of 81.6.", "The mean plasma frequency is 0.08 eV for the majority spin and 0.94 eV for the minority spin, which add in squares. In these sums the two spins have 0.01 and 0.48 states per eV and atom, with root-mean-square velocities of 0.97 and 1.37 × 10⁵ m/s. With one relaxation time, the current's spin polarisation is 99%, in favour of the minority spin.", "The remaining notes are on the crystal's structure and ground state.", "The magnetic order is undecided, since the lowest states are too close to rank with confidence.", "The crystal comes out as a metal with its U, which suits insulators: a U favours moments, and an order of charges or orbitals that would open a gap can be missed."]}, "run_times": {"this_property": ["r²SCAN+U+rVV10 single point with band energies, 10 runs (18 atoms, 192 k-points, spin-polarised): from 65 s (bands at 55 k-points) to 5.5 min (bands at 320 k-points) on 16 vCPUs (Intel Xeon), summing to 24 min.", "BoltzTraP2, band interpolation and Boltzmann transport, 4 runs (18 atoms): from 3 s (14 bands, 355 irreducible k-points) to 9 s (15 bands, 944 irreducible k-points) on 4 vCPUs (AMD EPYC), summing to 21 s.", "Together these used 6.6 vCPU-hours."]}}